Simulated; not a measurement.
{"site": "a vacancy of O", "place": "6.1 Å into the amorphous SiO₂ from interface 1, amorphous Al₂O₃ under amorphous SiO₂", "stack": "amorphous Al₂O₃ on amorphous SiO₂", "model": "The clean cell has 235 atoms and is 11.0 × 11.0 Å in the plane. It repeats 11 Å of amorphous Al₂O₃ and 13 Å of amorphous SiO₂, with no vacuum. The periodic stack has 11 Å of amorphous Al₂O₃ and 13 Å of amorphous SiO₂, with two abrupt interfaces and no hydrogen. Both glasses were melted and quenched together, with walls to keep their cations from mixing, on the learned potential NEP89, and then annealed on the learned potential PET-MAD, while a restraint kept the layers from polarising along the normal. This one was chosen from 8 that r²SCAN relaxed, by their energies, gaps, built-in fields and odd coordinations. r²SCAN aged it by keeping whichever of 140 local disturbances lowered it, and relaxed its atoms and its period at a fixed area. It is one model of many possible local structures.", "method": "Plane-wave PAW DFT in our DFT code, with waves that fade out about a cutoff of 510 eV and end at 561, the one k-point (¼, ¼, ¼) and 0.01 eV of Gaussian smearing. A model of springs sketched routes for this step, with its possible partners and the sides from which they meet. PET-MAD and another learned potential followed those, and proposed 8 routes. The meta-GGA r²SCAN took a single point at each one's top, and relaxed the ends of each, with all atoms free in a fixed lattice. It ran a climbing-image nudged elastic band of five inner images on 5 of them, and the one with about the lowest top is given, with a preference for the named bonds and for low ends. The screened hybrid HSE06 then relaxed that route's ends and band again. The values in the double range-separated hybrid HISS are single points on HSE06's structures. The values in r²SCAN+rVV10 and the GGA RPBE are single points on r²SCAN's structures. The periodic images of each stage's fitted dipole are removed by this study's own model of layered dielectrics. Every functional's start, top and end were solved with a search for lower electronic states. This is one step at one site of one model, and another mechanism can be lower. The energies have no vibrations, tunnelling or temperature.", "known_errors": "Against 10 measured activation energies of H₂'s reaction with dangling bonds and of the H's loss, with zero-point terms, HSE06 was 0.35 eV off on average (16% of their size). That missed our marks, but beat predicting no change between like cases. The others' mean misses were: HISS 0.36 eV (17%), r²SCAN 0.39 eV (18%). At the Si and Ge of a channel, its barriers counted from H₂ in the gas were on average 0.33 eV too low (21%), and its energies to free an H atom 0.48 eV too high (18%). Some of the measured barriers count from H₂ dissolved in the oxide, which could move that first error by 0.1 eV (6%) either way. Those are all in Si, SiGe, SiC or SiO₂, and no other material's, passivant's or step's energy was checked. In 162 cases drawn at random, a wider search from another seed found a top over 0.1 eV lower in r²SCAN for 11, by up to 1.05 eV (65% of its barrier). In 124 cases, VASP's r²SCAN barrier on the same structures differed by 0.01 eV on average (0.9%). A site alone was relaxed once from the clean stack's structure, with no search for lower forms. ", "notes": ["The path was begun for the named step, so a more direct one between these ends can be much lower.", "In HSE06 and r²SCAN the step between the relaxed ends differs from its name, as Si146–Si158 is parted at both ends.", "In HSE06 and r²SCAN an atom over 5 Å away moves by over 0.4 Å between the ends, so the energies may include a change in the stack itself.", "In r²SCAN another route's start, with the reactants placed otherwise, lies 0.22 eV under this one's, so the barrier from there is that much higher."], "conventions": "The reaction energy is the end's less the start's. Each is this route's own local minimum, with the reactants or the products side by side, and their lowest form can lie well under it. Atoms keep their numbers in the clean stack, but for added ones and the site's own H, which follow those, and z runs across the layers. Each near atom is given in one periodic image, so a bond may cross the cell's edge. An IAO charge is an atom's charge in our DFT code's intrinsic atomic orbitals.", "bonds_in_HSE06": {"broken": ["F236–H237"], "formed": ["Si146–H237", "Si158–F236"]}, "barrier_eV": {"HSE06": 0.02, "HISS": 0.05, "r²SCAN": 0.04, "r²SCAN+rVV10": 0.06, "RPBE": 0.02}, "reverse_barrier_eV": {"HSE06": 4.21, "HISS": 4.51, "r²SCAN": 4.26, "r²SCAN+rVV10": 4.22, "RPBE": 3.9}, "reaction_energy_eV": {"HSE06": -4.19, "HISS": -4.47, "r²SCAN": -4.22, "r²SCAN+rVV10": -4.16, "RPBE": -3.89}, "eV over the neutral site alone and HF in the gas": {"start": {"HSE06": -0.03, "HISS": -0.09, "r²SCAN": -0.22, "r²SCAN+rVV10": -0.37, "RPBE": 0.39}, "top": {"HSE06": -0.02, "HISS": -0.05, "r²SCAN": -0.18, "r²SCAN+rVV10": -0.31, "RPBE": 0.41}, "end": {"HSE06": -4.22, "HISS": -4.56, "r²SCAN": -4.43, "r²SCAN+rVV10": -4.53, "RPBE": -3.49}}, "agreement_of_the_functionals": {"spread_of_the_barrier": "0.04 eV, where HSE06's barrier is 0.02 eV", "all_give_the_reaction_energy_one_sign": true}, "paths": {"HSE06": {"distance_along_it_angstrom": [0.0, 1.39, 2.88, 3.97, 5.17, 6.47, 7.61], "uncorrected_energy_eV": [0.0, 0.03, -0.23, -0.45, -3.02, -4.12, -4.2], "lengths_angstrom": {"Si146–Si158": [2.81, 2.79, 3.25, 3.66, 3.95, 4.07, 4.12], "Si146–H237": [3.36, 3.08, 2.94, 2.52, 1.54, 1.46, 1.46], "Si158–F236": [2.48, 1.9, 1.63, 1.6, 1.58, 1.57, 1.57], "F236–H237": [0.95, 1.06, 1.45, 1.74, 2.11, 2.29, 2.29]}}, "r²SCAN": {"distance_along_it_angstrom": [0.0, 1.6, 2.86, 4.42, 5.74, 7.15, 7.92], "uncorrected_energy_eV": [0.0, 0.06, -0.11, -0.49, -3.74, -4.19, -4.22], "lengths_angstrom": {"Si146–Si158": [2.83, 2.8, 3.14, 3.75, 4.02, 4.06, 4.1], "Si146–H237": [3.41, 3.08, 2.97, 2.28, 1.46, 1.46, 1.46], "Si158–F236": [2.56, 1.89, 1.65, 1.59, 1.58, 1.58, 1.58], "F236–H237": [0.95, 1.09, 1.4, 1.89, 2.17, 2.3, 2.29]}}}, "hydrogen's_vibrations_in_r²SCAN": {"moving_atoms_with_all_others_held": ["H237"], "harmonic_modes_per_cm": {"start": [712, 856, 3246], "top": [1095, 1275, 1585], "end": [814, 886, 2329]}, "note": "The top's unstable mode needs atoms that are held here, so it isn't among these, and the top's zero-point term keeps a mode too many.", "zero_point_energy_to_add_eV": {"barrier": {"H": -0.053, "D": -0.038}, "reverse_barrier": {"H": -0.005, "D": -0.003}, "reaction_energy": {"H": -0.049, "D": -0.034}}}, "rates": {"about": "Estimates as (kT/h) exp(−barrier/kT), with any zero-point term above, and with no entropy or tunnelling. They are for atoms that already lie as at that end, so the supply of a reactant isn't in them. A barrier under 0.15 eV has none, nor has a path with no top between its ends, or an end that is held or that lies over a dip. The isotope ratio is from the harmonic partition functions of the modes above. An error of 0.1 eV is a factor of 18 at 125 °C, and of 6 at 400 °C.", "reverse at 125 °C": {"log10_per_second": {"HSE06": -40.3, "HISS": -44.1, "r²SCAN": -40.9, "r²SCAN+rVV10": -40.4, "RPBE": -36.4}, "spread_in_decades": 7.7, "rate_over_that_with_D_for_every_moving_H": 1.1}, "reverse at 400 °C": {"log10_per_second": {"HSE06": -18.3, "HISS": -20.6, "r²SCAN": -18.7, "r²SCAN+rVV10": -18.4, "RPBE": -16.0}, "spread_in_decades": 4.6, "rate_over_that_with_D_for_every_moving_H": 1.1}}, "electrons_in_HSE06": {"gap of amorphous Al₂O₃, eV": 5.44, "start": {"iao_charges": {"F236": -0.49, "H237": 0.45, "Si158": 1.39, "Si146": 1.4}, "localised orbitals over the valence edge of amorphous Al₂O₃": [{"eV": 1.13, "spin": "both", "filling": 1.0, "largest_shares": {"Si146": 0.29, "Si158": 0.26, "O216": 0.1, "O119": 0.07}}, {"eV": 6.27, "spin": "both", "filling": 0.0, "largest_shares": {"Si158": 0.35, "Si146": 0.23, "O105": 0.07}}]}, "top": {"iao_charges": {"F236": -0.45, "H237": 0.43, "Si158": 1.49, "Si146": 1.28}, "localised orbitals over the valence edge of amorphous Al₂O₃": [{"eV": 1.75, "spin": "both", "filling": 1.0, "largest_shares": {"Si146": 0.35, "Si158": 0.2, "O216": 0.08, "O119": 0.07}}, {"eV": 7.1, "spin": "both", "filling": 0.0, "largest_shares": {"Si158": 0.27, "Si146": 0.15, "F236": 0.07, "O119": 0.07}}]}, "end": {"iao_charges": {"F236": -0.54, "H237": -0.18, "Si158": 1.91, "Si146": 1.6}}}, "ends_in_HSE06": {"start": [{"atom": "F236", "bonds_angstrom": {"H237": 0.952}}, {"atom": "H237", "bonds_angstrom": {"F236": 0.952}}, {"atom": "Si158", "bonds_angstrom": {"O216": 1.612, "O119": 1.647, "O105": 1.711}, "bond_angles_degrees": [98.5, 103.9, 112.8]}, {"atom": "Si146", "bonds_angstrom": {"O109": 1.63, "O222": 1.634, "O78": 1.637}, "bond_angles_degrees": [98.5, 105.2, 105.5]}], "end": [{"atom": "F236", "bonds_angstrom": {"Si158": 1.574}}, {"atom": "H237", "bonds_angstrom": {"Si146": 1.458}}, {"atom": "Si158", "bonds_angstrom": {"F236": 1.574, "O216": 1.603, "O105": 1.624, "O119": 1.629}, "bond_angles_degrees": [104.6, 108.9, 109.1, 109.2, 110.6, 114.2]}, {"atom": "Si146", "bonds_angstrom": {"H237": 1.458, "O78": 1.607, "O222": 1.612, "O109": 1.632}, "bond_angles_degrees": [104.8, 107.4, 109.4, 110.4, 111.4, 113.0]}]}, "near_atoms_in_HSE06_angstrom": {"start": {"H237": [0.48, 0.1, -0.15], "F236": [1.16, 0.31, 0.48], "O170": [-0.7, -0.31, -1.02], "Si133": [-1.57, 0.91, -1.61], "Si131": [-0.54, -1.96, -1.26], "O222": [-0.58, -2.48, 0.26], "Si158": [0.32, 0.14, 2.81], "O104": [-0.8, 2.35, -1.57], "O80": [0.95, -2.13, -1.9], "Si146": [-0.63, -2.33, 1.88], "O105": [0.56, 1.81, 2.52], "O195": [-2.98, 1.12, -0.88], "O216": [1.81, -0.44, 3.0], "O65": [2.53, 1.25, -2.36], "O173": [3.76, 0.01, 1.21], "O215": [2.75, -2.35, 1.36], "Si165": [3.08, -1.03, 2.23], "O119": [-0.51, 0.26, 4.23], "O109": [-2.14, -2.79, 2.3], "O53": [3.5, 2.34, -0.21], "O78": [0.18, -3.62, 2.47], "Si160": [0.4, 3.14, 3.49], "O88": [-1.07, 2.87, 4.16], "Si157": [-1.29, 1.48, 4.98], "O201": [-4.39, -1.89, 2.95], "Si138": [1.22, -4.84, 2.68], "Si152": [-3.35, -3.09, 3.29], "O117": [1.47, 3.08, 4.73], "O231": [-2.89, -3.03, 4.86]}, "top, those over 0.1 Å from the start": {"H237": [0.0, 0.0, 0.0], "F236": [0.63, 0.34, 0.78], "Si158": [0.28, 0.17, 2.64], "O173": [3.59, 0.07, 1.12], "O119": [-0.74, 0.28, 3.94], "O109": [-2.17, -2.89, 2.26], "O88": [-0.98, 2.93, 4.25], "O117": [1.59, 3.2, 4.68]}, "end, those over 0.1 Å from the start": {"H237": [-1.34, -1.52, 2.25], "F236": [-0.42, 0.49, 1.65], "O170": [-0.82, -0.45, -0.93], "Si133": [-1.55, 0.83, -1.55], "Si131": [-0.64, -2.04, -1.27], "O222": [-0.8, -2.83, 0.14], "Si158": [0.56, 0.74, 2.86], "Si146": [-1.09, -2.86, 1.73], "O105": [1.06, 2.27, 2.66], "O216": [1.75, -0.34, 2.8], "O173": [3.56, 0.05, 0.97], "Si165": [3.08, -0.95, 2.13], "O119": [-0.26, 0.61, 4.25], "O109": [-2.37, -3.78, 2.13], "O53": [3.56, 2.43, -0.23], "O78": [0.15, -3.52, 2.51], "Si160": [0.54, 3.45, 3.67], "O88": [-0.99, 3.08, 4.1], "Si157": [-1.19, 1.74, 4.99], "O201": [-4.4, -2.28, 2.8], "Si138": [1.24, -4.64, 2.8], "Si152": [-3.49, -3.56, 3.25], "O117": [1.49, 3.3, 4.96], "O231": [-2.92, -3.23, 4.76]}}, "other_routes_in_r²SCAN": ["Its top lies 0.37 eV over the given one's, and in it Si146–Si158 doesn't change as named.", "Its top lies 0.37 eV over the given one's, and in it Si146–Si158 doesn't change as named.", "Its top lies 0.37 eV over the given one's, and in it Si146–Si158 doesn't change as named.", "Its top lies 0.17 eV over the given one's, and in it Si146–Si158 doesn't change as named."], "run_times": ["r²SCAN relaxation in our DFT code (235 atoms): 40 s on 16 vCPUs (AMD EPYC).", "r²SCAN single point with a search for lower states in our DFT code, 4 runs (235 to 236 atoms): 67 to 237 s each on 16 vCPUs (AMD EPYC, Intel Xeon).", "sketches of the reaction's routes from a model of springs: 5 s on 2 vCPUs (AMD EPYC).", "searches for saddles and their ends with a learned potential, and not DFT (236 atoms): 62 s on one shared H100.", "r²SCAN single point in our DFT code, 8 runs (236 atoms): 24 to 92 s each on 16 vCPUs (AMD EPYC, Intel Xeon).", "r²SCAN relaxation of a reaction's end in our DFT code, 16 runs (236 atoms): 49 to 177 s each on 16 vCPUs (AMD EPYC, Intel Xeon, Intel Xeon 6975P-C).", "search of the reaction's routes with the learned potential PET-MAD (236 atoms): 1,028 s on 16 vCPUs (AMD EPYC).", "r²SCAN elastic band in our DFT code, 5 runs (236 atoms): 841 to 2,175 s each on 16 vCPUs (AMD EPYC, Intel Xeon).", "r²SCAN relaxation of a reaction's end in our DFT code (234 atoms): 10 s on one H100.", "r²SCAN single point with a search for lower states in our DFT code (234 atoms): 12 s on one H100.", "HSE06 relaxation in our DFT code (235 atoms): 16 s on one H200.", "HSE06 single point with a search for lower states in our DFT code (235 atoms): 25 s on one H200.", "HSE06 relaxation of a reaction's end in our DFT code, 2 runs (236 atoms): 470 to 585 s each on 16 vCPUs (Intel Xeon).", "HSE06 elastic band in our DFT code (236 atoms): 8,308 s on 16 vCPUs (Intel Xeon).", "HSE06 single point with a search for lower states in our DFT code, 4 runs (234 to 236 atoms): 24 to 27 s each on one H100.", "HSE06 relaxation of a reaction's end in our DFT code (234 atoms): 14 s on one H100.", "HISS single point with a search for lower states in our DFT code, 4 runs (234 to 236 atoms): 39 to 41 s each on one H100.", "HISS single point with a search for lower states in our DFT code (235 atoms): 36 s on one H200.", "RPBE single point with a search for lower states in our DFT code, 4 runs (235 to 236 atoms): 51 to 118 s each on 16 vCPUs (AMD EPYC, Intel Xeon).", "RPBE single point with a search for lower states in our DFT code (234 atoms): 9 s on one H100.", "r²SCAN+rVV10 single point with a search for lower states in our DFT code, 4 runs (235 to 236 atoms): 94 to 187 s each on 16 vCPUs (AMD EPYC, Intel Xeon).", "r²SCAN+rVV10 single point with a search for lower states in our DFT code (234 atoms): 12 s on one H100.", "r²SCAN displacements of hydrogen in our DFT code, 3 runs (236 atoms): 238 to 350 s each on 16 vCPUs (AMD EPYC, Intel Xeon)."]}